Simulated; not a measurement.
{"formula": "Y5Ge2Bi2", "space_group": "Cmce", "property": "Bader charges", "method": {"name": "r²SCAN+rVV10, with Bader's analysis of the density", "program": "our DFT code", "known_error": "In our tests on over 100 crystals, our DFT code's and VASP's mean charges of an element differed by 0.01 e in the median, and by about 0.3 e at most, in perchlorates, where our DFT code's match a calculation with all the electrons."}, "notes": ["Sites are numbered by element in the order of the structure's list, and are given only where an element's atoms differ by 0.05 e or more.", "A Bader charge is not an oxidation state: in a salt it's usually smaller, and in an alloy it also counts how the atoms share the space.", "Our own script averages the atoms' charges, and gives any maximum of the density on a bond between two like atoms of a non-metal or metalloid to those atoms.", "Electrons between the atoms, as in an electride, count as an atom's unless the density has a maximum there.", "The values leave out spin–orbit coupling."], "structure": {"cell": {"a": 15.25, "b": 7.982, "c": 7.998}, "sites": [["Y", "4a", 0, 0, 0], ["Y", "16g", 0.1238, 0.1604, 0.3396], ["Ge", "8f", 0, 0.1439, 0.6424], ["Bi", "8d", 0.2054, 0, 0]], "relaxed_in": "r²SCAN+rVV10", "starting_structure": "a calculated one from the Alexandria database"}, "values": {"mean_charges_e": {"Y": 1.57, "Ge": -2.13, "Bi": -1.79}, "charges_of_unlike_sites_e": {"Y1": 1.49, "Y2": 1.59}, "mean_basin_volumes_Å3": {"Y": 17.6, "Ge": 33.2, "Bi": 44.6}}, "ground_state": {"method": "r²SCAN+rVV10", "program": "our DFT code", "energy_above_hull_meV_per_atom": 5, "magnetic_order": "none"}, "run_times": {"this_property": ["Our DFT code, r²SCAN+rVV10 single point with Bader charges (18 atoms, 200 k-points): 30 s on 16 vCPUs (AMD EPYC)."]}}